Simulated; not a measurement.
{"formula": "V", "space_group": "Im-3m", "property": "relaxed structure and ground state", "method": {"name": "PBE+D3", "program": "dft", "in_general": "The crystal is relaxed with density functional theory in a plane-wave PAW code, using PBE+D3, with spin. That is PBE, a GGA functional, with the D3(BJ) correction for dispersion forces. DFT starts from a learned potential's guess (PET-MAD or PET-OMat) where that lies near the starting structure, and from the starting structure too where the guess goes far. A few collinear magnetic orders are tried wherever a moment survives, and the relaxation keeps the starting symmetry unless such an order lowers it. All this is at 0 K, for perfectly ordered crystals, without zero-point energy, spin–orbit coupling or a Hubbard U."}, "structure": {"cell": {"a": 2.951}, "sites": [["V", "2a", 0, 0, 0]], "relaxed_in": "PBE+D3", "starting_structure": "a measured one from the Crystallography Open Database", "before_relaxation": {"space_group": "Im-3m", "cell": {"a": 3.026}, "sites": [["V", "2a", 0, 0, 0]]}}, "values": {"volume_Å3_per_atom": 12.85, "density_g_per_cm3": 6.58, "formation_energy_eV_per_atom": 0.0, "band_gap_eV": 0.0, "magnetic_order": "none"}, "measured": ["Measured at 300 K: a = 3.026 Å (Evans et al., Inorganic Chemistry, 2009; COD 4302557). The relaxed volume is 7.2% smaller."], "notes_on_the_results": {"notes": ["Relaxed V: space group Im-3m, 1 atom in the primitive cell, 12.85 Å³ per atom, 6.58 g/cm³", "Neighbours: V has 14 V (8 at 2.56 and 6 at 2.95 Å).", "Formation energy: 0.000 eV per atom, from bcc V (space group Im-3m).", "Magnetism: no moments. No lower state came from starting with parallel or opposed spins. The first, coarse run had moments, which died in the relaxation.", "Band gap (PBE+D3): none, so it is a metal. The density of states at the Fermi level, averaged over about 0.1 eV, is 1.70 per eV per atom."]}, "run_times": {"this_calculation": ["PBE+D3 single point, 5 runs: from 1 s (1 atom, 9×9×9 k-mesh, spin-polarised) to 3 s (2 atoms, 2,048 k-points, spin-polarised, light settings) on 4 vCPUs (AMD EPYC), summing to 7 s.", "PBE+D3 relaxation, 3 runs (1 atom, 4 steps): from 3 s (26×26×26 k-mesh) to 6 s (19×19×19 k-mesh, spin-polarised) on 4 vCPUs (AMD EPYC), summing to 13 s.", "PBE+D3 single point with band energies (1 atom, 15×15×15 k-mesh, bands at 514 k-points): 1 s on 4 vCPUs (AMD EPYC).", "s-dftd3, D3 dispersion energies at several volumes (1 atom): 2 s on 4 vCPUs (AMD EPYC).", "Together these used 92 vCPU-seconds."]}}